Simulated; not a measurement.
{"formula": "Nb4GaSb2", "space_group": "I4/mcm", "property": "optical response and colour of a metal", "method": {"name": "r²SCAN", "program": "dft", "known_error": "In our tests on 21 metals, its reflectance near 633 nm missed the measured one by 4 percentage points in the median, but by 19 to 28 in copper, TiN and AuAl₂, and in an earlier test by 38 in VN."}, "notes": ["The spectrum is that of independent particles, without local fields or spin–orbit coupling. The free electrons' damping isn't calculated, but taken as 0.1 eV. The transitions between bands are smeared by 0.1 eV, and their lifetimes, which would smooth peaks and dips, are left out.", "A reflectance is a flat surface's at normal incidence, and the colour is that of its mirror reflection in daylight. They and ε are means over polarisations. The film is free-standing and has that mean ε, and the sunlight is AM1.5G. The sphere is far smaller than the wavelength, and a value for a range is a mean over photon energy.", "The lowest plasmon is taken as the first energy at which ε₁ rises through zero with an ε₂ under 2, or under 5 if that zero is sharp. The strongest peak of energy loss can lie far higher. Over 8 eV ε₁ often grazes zero, so the plasmon can be many eV wide, and another zero could have counted. Its energy hasn't been tested against measurement."], "structure": {"cell": {"a": 10.478, "c": 4.986}, "sites": [["Nb", "16k", 0.0862, 0.2102, 0], ["Ga", "4a", 0, 0, 0.25], ["Sb", "8h", 0.1432, 0.6432, 0]], "relaxed_in": "r²SCAN", "starting_structure": "a guess, made by putting other elements into another crystal's structure, and relaxing or resizing it with learned potentials"}, "values": {"unscreened_plasma_energy_of_free_electrons_eV": 2.43, "least_unscreened_plasma_energy_over_polarisations_eV": 1.62, "polarisation_of_plasmon_and_onset": "along c", "lowest_plasmon_eV": 19.28, "interband_onset_eV": null, "reflectance_percent": {"450 nm": 50, "550 nm": 51, "633 nm": 53, "650 nm": 53}, "permittivity_at_633_nm": {"ε1": 5.9, "ε2": 24}, "interband_ε2": {"0.5 eV": 43, "0.75 eV": 35, "1 eV": 26, "1.25 eV": 28, "1.5 eV": 29, "2 eV": 24, "3 eV": 16, "5 eV": 12}, "colour_CIELAB": {"L*": 77, "a*": 1, "b*": 1, "C*": 2}, "sunlight_absorbed_by_an_opaque_piece_percent": 46, "daylight_through_a_10_nm_film_percent": 21, "width_of_hyperbolic_range_eV": 0.0, "absorption_of_a_small_sphere_in_water_um2_per_um3": {"400 to 700 nm": 12, "700 to 1350 nm": 4.0}, "mean_interband_ε2_from_800_to_2500_nm": 32}, "ground_state": {"method": "r²SCAN", "program": "dft", "energy_above_hull_meV_per_atom": 0, "magnetic_order": "none"}, "notes_on_the_results": {"notes": ["The free electrons' plasma energy is 2.43 eV (1.6 across c and 3.5 along c). The plasmon is given for light polarised along c, where the crystal conducts best. That polarisation's ε₁ first rises through zero at 0.82 eV, but with an ε₂ of 27 that is too damped to count as a plasmon. The lowest zero that is sharp, or has little loss, is the plasmon at 19.28 eV.", "For light polarised along c, the ε₂ of the transitions between bands is already over 1 at 0.3 eV, the lowest energy that is looked at, so no onset is given. A clear window, in which it stays under 1 just above the plasmon, is looked for only where the plasmon lies under 5 eV.", "At 633 nm, depending on the polarisation, it reflects 56% across c and 48% along c, a contrast of 7 points by the unrounded values.", "The absorption of a small sphere of it in water has no strong, clear peak between 0.5 and 5 eV, but rises to 42 μm² per μm³ by 5 eV. The sphere's plasmon needs ε₁ near −3.5 and a small ε₂.", "From 3.72 eV to 4.33 eV, ε₁ is negative for one polarisation and positive for another, and that is the widest of several such stretches. But to count as hyperbolic it has to be larger in size than ε₂ in both, and no such range is 0.05 eV wide. Within that stretch it comes nearest at 3.92 eV, where ε is −1.1 + 13i across c and 1.6 + 15i along c."]}, "run_times": {"this_property": ["r²SCAN single point with independent-particle optics (14 atoms, 320 k-points, 80-point k-mesh for the optics, 215 bands, k·p interpolation between the k-points): 2.0 min on 4 vCPUs (AMD EPYC)."]}}